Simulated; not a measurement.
{"film": "amorphous InGaZnO₄ of low density (5.24 g/cm³)", "defect": "an oxygen vacancy", "series": "Oxygen vacancies in amorphous InGaZnO₄ of low density (5.24 g/cm³), from site to site", "method": "Plane-wave PAW DFT in our DFT code, at the one k-point (¼, ¼, ¼) and at the film's own fixed lattice. r²SCAN found the structures, with the middle of a smooth cutoff at 330 eV in the searches and then at 540 eV. HSE06, DD-PBE0 and HISS are single points at those structures, at 510 eV. DD-PBE0 has 1/ε∞ = 0.307 of exact exchange, by the film's calculated ε∞, and HISS is a double range-separated hybrid. An even number of electrons was relaxed without spin, and then tested for a lower magnetic state in r²SCAN, but in the hybrids only at saddles with a narrow gap. \"HSE06, relaxed\" is no single point, but has each structure converged again in HSE06. At each charge DFT relaxed starting structures about the site, and for a full shell that stayed there a learned potential proposed more. The lowest form at the site was taken, which needn't be the lowest in the cell. Where hops were searched, it then settled, step by step, into any lower minimum that it reaches with its electrons kept, either over less than 0.2 eV or, if that minimum is no hop away, by a way no higher than its lowest hop. Values are for the settled form unless they say otherwise. A vacancy lies at that O site of the perfect film which is left over when all O are matched to those by the least movement, so it can move while trapped electrons stay on some of the same metals. An ionised one often settles at another site, and its main level then includes that move. Annealing, which wasn't done, would let an ionised one find lower sites and the glass close up further about it, and so raise its levels. A formation energy has the Fermi level at the conduction edge, counts O from ½O₂ and H from ½H₂ at rest, and has Kumagai and Oba's correction for a charge's images. A level (q/q′) is the Fermi level at which those charges tie. Levels are counted from the same method's conduction edge in the perfect cell, with its atoms at rest, so a negative one is in the gap and a positive one in the band. That edge is at Γ, from a 2×2×2 mesh. Electrons that spread over more than a quarter of the atoms are the band's, and give no value. Atoms' shares and charges, lengths and harmonic wavenumbers are r²SCAN's. A free energy adds the ideal gas and three modes for each atom that comes or goes, and no other change in the film's vibrations or edges. To see whether the glass itself had relaxed, each full shell's form was undone, with any missing O put back in the best of up to 25 holes. A form one hop away wasn't, and may include such a gain. It's the end of one of the lowest few hops, and others may end lower. In, Ga and Zn count as bonded to O within 2.65, 2.35 and 2.5 Å, and to H within 2.45, 2.2 and 2.25. A bond to O is broken or made if it passes that by 0.15 Å on both sides. Coordinates are in Å from the O, the vacant site, the H or the middle of two H.", "film's_making": "The film is modelled by 8 cubic, periodic and stoichiometric cells of 168 atoms, with no surface and no hydrogen of their own. A learned potential cooled each from a melt, at 10 K/ps from 1,900 to 700 K, in a swollen box that it then released, which left it less dense, with wider voids. r²SCAN relaxed the cells to zero pressure, though a cube keeps a shear stress of about 1 GPa, and aged them: it put a vacancy (neutral, and +2) or a proton at each O, or a hydride beside each metal atom, relaxed, undid that and relaxed again, and kept any form that was over 0.04 eV lower with no O–O or metal–metal bond. A wider search can still find lower ones. A sputtered or ALD film isn't made so, and its structure may differ.", "known_errors": "At 34 sites r²SCAN's search was repeated with twice the effort and another seed. Of their 60 forms, 49 kept their energy within 0.05 eV. Seven came out lower, by up to 0.4 eV (about 30% of r²SCAN's gap), and four higher, by up to 0.75. Forms in five compositions were relaxed again in cells eight times as large, in r²SCAN at the lower cutoff and with no new search. Some bare vacancies then gave their electrons to the band, and fell by 0.4 to 1.5 eV (30% of r²SCAN's gap or more), so the small cell can hold forms that a film wouldn't. They were all three neutral ones whose filled level lay within 0.3 eV of the conduction edge, three of 13 from there to 0.7, and seven of nine at +1 within 0.6, but none of 13 deeper forms. With electrons kept at the defect, 39 levels moved by 0.05 eV (root mean square; 4% of that gap), and 81 formation energies by 0.06, but 20 others, in which more than five atoms move over 0.5 Å, by 0.18 (15%). At the same structures, 16 r²SCAN levels differed in VASP by 0.04 eV, and 40 formation energies by 0.07 (root mean squares; 3 and 5% of the gap). From each method's conduction edge, 29 levels lay on average 0.57 eV higher in r²SCAN than in the RPA with G₀W₀'s edge, and 0.40 higher in HSE06 (19 and 14% of G₀W₀'s gap). DD-PBE0's and HISS's differed from the RPA's by 2 and 5% of it (root mean squares), though their gaps are 17% wider. Where the ionised vacancy barely stays at its site, how far it settles depends on the search. ", "lab_check": "We found no measured thermodynamic level or formation energy of this defect in an amorphous film, so those and their trends with composition are unchecked. In crystalline ZnO, each method makes the vacancy deep, with no stable +1 charge, as is observed. Its filled level's depth there was 32% (1.0 eV) less than its absorption peak's energy in HSE06, which misses our bar of 0.8 eV, and 9 to 11% less in DD-PBE0 and HISS. With no bar set, 53 neutral vacancies' filled levels in amorphous InGaZnO₄ were compared with the mean optical depths of states in two sorts of transistor, which were put down to vacancies only by comparison with DFT. On average HSE06's were 17 and 31% too shallow, DD-PBE0's 36 and 13% too deep, and HISS's within 15%. HSE06's gap of amorphous InGaZnO₄ is 21% under measured ones, and DD-PBE0's and HISS's are 8 to 9% over.", "cell": {"atoms": "In24 Ga24 Zn24 O96", "side_Å": 13.11, "film's_density_g/cm³": 5.24}, "site": "cell 2, site 98 (InGaZn), an O that was chosen at random, apart from its cell's others", "that_O_in_the_perfect_film": {"its_metals_(and_how_many_O_each_has)": "Ga at 1.81 Å (4 O), Zn at 1.98 Å (4 O), In at 2.13 Å (5 O)", "Bader_charge_e": -1.28, "electron's_potential_energy_over_the_mean_at_O_eV": -0.23, "atoms_within_3.5_Å_xyz": "O 0.00 0.00 0.00; Ga 1.20 -0.11 -1.35; Zn -1.19 1.58 0.09; In 0.22 -1.44 1.55; O -0.15 0.18 2.94; O 2.86 0.58 -0.86; O 0.74 0.26 -3.07; O -2.53 -0.63 1.82; O 1.94 -1.82 -1.80; Zn 0.36 2.13 2.60; O -3.13 1.28 -0.15; O 0.95 -3.22 0.69; O -1.09 2.85 1.61; O -0.64 3.21 -1.10"}, "cell's_gap_eV": {"r²SCAN": 1.27, "HSE06": 2.42, "DD-PBE0": 3.67, "HISS": 3.29, "HSE06, relaxed": 2.49}, "calculated_static_permittivity_in_the_correction": 10.0, "charges": [{"charge": "+2", "starting_structures": "23, of which 6 went to another place or bonding", "film's_change": {"furthest_move": "Ga by 2.50 Å", "move_over_0.5_Å": "1 Ga, 3 O, 2 Zn and 1 In", "bonds_broken": "1 In–O and 1 Zn–O", "bonds_made": "2 Ga–O"}, "atoms_within_3.5_Å_xyz": "In 0.31 -1.67 1.94; O -0.13 0.14 2.90; Zn -1.78 2.34 0.19; O -2.54 -0.69 1.82; Zn 0.33 2.15 2.61; O 1.02 -3.16 0.71; O -3.25 1.27 -0.13", "formation_energy_eV": {"r²SCAN": 4.76, "HSE06": 5.01, "DD-PBE0": 6.03, "HISS": 5.88, "HSE06, relaxed": 5.1}, "of_which_the_images'_correction_in_r²SCAN_eV": 0.52, "a_lower_form_one_hop_away": {"hop": "the vacancy moves", "barrier_in_r²SCAN_eV": 0.8, "formation_energy_eV": {"r²SCAN": 3.43, "HSE06": 3.78, "DD-PBE0": 4.97, "HISS": 5.01, "HSE06, relaxed": 3.86}}}, {"charge": "+1", "starting_structures": "2, of which 1 gave electrons to the conduction band", "trapped_electrons": "weren't traced to particular atoms", "film's_change": {"furthest_move": "Zn by 1.03 Å", "move_over_0.5_Å": "1 Zn and 1 In", "bonds_made": "1 In–O"}, "formation_energy_eV": {"r²SCAN": 4.78, "HSE06": 4.88, "DD-PBE0": 5.46, "HISS": 5.58, "HSE06, relaxed": 4.94}, "of_which_the_images'_correction_in_r²SCAN_eV": 0.15}, {"charge": "0", "starting_structures": "25", "trapped_electrons": {"in_a_bond_whose_level_is_mixed_with_r²SCAN's_highest_valence_state,_or_lies_under_it": "In with 4 O (and gains 0.46 e), Ga with 3 O (and gains 0.73 e)", "closest_of_those_metals": "In–Ga at 2.70 Å, against 3.34 in the perfect film"}, "film's_change": {"furthest_move": "Zn by 1.03 Å", "move_over_0.5_Å": "1 Zn and 1 In", "bonds_made": "1 In–O"}, "atoms_within_3.5_Å_xyz": "Ga 1.11 -0.24 -1.01; In 0.33 -1.39 1.31; O 0.58 0.32 -2.71; O -0.13 0.20 2.81; O 2.82 0.58 -0.78; Zn -1.79 2.42 0.23; O -2.59 -0.59 1.79; O 1.98 -1.79 -1.88; Zn 0.34 2.16 2.56", "trapped_electrons'_Kohn–Sham_level_eV": {"HSE06": -2.2, "DD-PBE0": -3.32, "HISS": -2.84, "HSE06, relaxed": -2.29}, "formation_energy_eV": {"r²SCAN": 3.59, "HSE06": 3.36, "DD-PBE0": 3.42, "HISS": 3.65, "HSE06, relaxed": 3.36}}], "level_(+2/0)_from_the_conduction_edge_eV": {"r²SCAN": -0.58, "HSE06": -0.82, "DD-PBE0": -1.31, "HISS": -1.12, "HSE06, relaxed": -0.87}, "that_level_with_the_lower_forms_one_hop_away_eV": {"r²SCAN": 0.08, "HSE06": -0.21, "DD-PBE0": -0.78, "HISS": -0.68, "HSE06, relaxed": -0.25}, "stable_charge_at_the_conduction_edge,_before_any_hop": {"r²SCAN": "0", "HSE06": "0", "DD-PBE0": "0", "HISS": "0", "HSE06, relaxed": "0"}, "those_methods_agree_on_it": true, "levels_with_every_charge_at_the_chosen_site_eV": {"(+2/+1)": {"r²SCAN": 0.02, "HSE06": -0.13, "DD-PBE0": -0.57, "HISS": -0.3, "HSE06, relaxed": -0.16}, "(+1/0)": {"r²SCAN": -1.18, "HSE06": -1.52, "DD-PBE0": -2.05, "HISS": -1.93, "HSE06, relaxed": -1.58}}, "correlation_energy_U_there,_the_second_electron's_level_less_the_first's_eV": {"r²SCAN": -1.2, "HSE06": -1.39, "DD-PBE0": -1.48, "HISS": -1.64, "HSE06, relaxed": -1.42}, "notes": ["At charge +2, the film doesn't go back once the defect is undone, but in r²SCAN stays 1.66 eV over where it began.", "In r²SCAN, the other charge is the stable one after that hop."], "note_on_the_runs": "A run of rough relaxations has up to four, with the time of all and the steps of the longest.", "run_times": ["rough r²SCAN relaxations of a search, in our DFT code, 24 runs (167 to 168 atoms): 63 to 1,156 s each on 8 vCPUs (AMD EPYC, Intel Xeon).", "relaxations with a learned potential, and not DFT, 2 runs (167 atoms): 5 to 7 s each on one shared H100.", "r²SCAN relaxation and single point, in our DFT code, 5 runs (167 to 168 atoms): 208 to 531 s each on 8 vCPUs (AMD EPYC, Intel Xeon).", "single points in HSE06, DD-PBE0, HISS, with the search for lower states, in our DFT code, 4 runs (167 to 168 atoms): 37 to 137 s each on one H200.", "HSE06 relaxation and single point, in our DFT code, 4 runs (167 to 168 atoms): 26 to 60 s each on one H200.", "the molecule O₂ in each method, in our DFT code (2 atoms): 46 s on one H200.", "r²SCAN force constants by finite differences, in our DFT code (168 atoms): 237 s on 8 vCPUs (AMD EPYC).", "single points in r²SCAN, HSE06, DD-PBE0, HISS, with the search for lower states, in our DFT code (168 atoms): 124 s on one H200.", "single points in HSE06, with the search for lower states, in our DFT code (168 atoms): 39 s on one H200."]}